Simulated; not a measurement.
{"formula": "LiCuO", "space_group": "I4/mmm", "property": "point defect", "of": {"defect": "interstitial O"}, "method": {"name": "DD-RSH-CAM supercell at one k-point, with the atoms held where r²SCAN left them after a search in PBEsol, and corrected for its size", "program": "VASP 6.6.1, with our DFT code for the band gap and the permittivities, and pydefect 0.10.1 for the correction"}, "notes": ["Charges from +2 to −2 were calculated, in a supercell of 96 atoms whose images lie 11.4 Å apart. There, at one mean-value k-point, away from Γ, VASP relaxed 14 defect structures with PBEsol, and then, with r²SCAN, the best at each charge that the defect held. A relaxation stops, often at its first step in the second functional, once it is predicted to gain under 4 meV more in the first or 8 meV in the second, and that gain is counted. One that runs out of steps may have up to 50 meV left. The size correction (after Kumagai and Oba) uses a static permittivity of 6.4 to 8.6 by axis.", "Only its likeliest places were calculated, so a lower one may have been missed.", "The remaining notes are on the crystal's structure and ground state.", "r²SCAN puts Cu's and Ag's filled d levels too high, so such a compound's gap is typically 0.8 to 1.5 eV too narrow, and can close."], "caution": "Some of these results are doubtful; see the notes after them.", "structure": {"cell": {"a": 8.394, "c": 3.824}, "sites": [["Li", "8i", 0.3518, 0, 0], ["Cu", "8h", 0.3412, 0.3412, 0], ["O", "8j", 0.1904, 0.5, 0]], "relaxed_in": "r²SCAN", "starting_structure": "a measured one from the Crystallography Open Database"}, "values": {"stable_charges": null, "transition_levels": null}, "ground_state": {"method": "r²SCAN", "program": "our DFT code", "energy_above_hull_meV_per_atom": 0, "magnetic_order": "none"}, "notes_on_the_results": {"notes": ["VASP then ran DD-RSH-CAM on five of the defect's structures and on the perfect cell, with the atoms held. Those are the states that were stable in r²SCAN or might become so, and the hybrid hasn't tested any other charge. The valence-band top is the perfect cell's highest level, moved by r²SCAN's step from its k-point to the true top, and the gap of 3.1 eV is DD-RSH-CAM's by our DFT code. DD-RSH-CAM's share of exact exchange falls from 100% at short range to 18% at long range, which is the inverse of the crystal's electronic permittivity, and is half way between at 0.4 Å. In our tests DD-RSH-CAM gives Cu₂O its measured gap, but makes those of CuCl, CuBr and CuI 0.5 to 0.8 eV too wide.", "Its levels in DD-RSH-CAM aren't settled, since not every run finished soundly.", "Counting from the valence-band top, the study from r²SCAN's energies, in HSE06's gap of 2.3 eV, has (+1/0) at 0.45 eV; (0/−1) at 0.86 eV; (−1/−2) at 2.18 eV. That puts (+1/0) 1.84 eV, (0/−1) 1.44 eV and (−1/−2) 0.11 eV below HSE06's conduction-band bottom. Not all of that study's levels are settled.", "These further numbers aren't settled. By DD-RSH-CAM's own states, at +1, −1 and −2, (+1/−1) lies 1.27 eV below the conduction-band bottom, and (−1/−2) lies 0.41 eV inside the conduction band."], "on_the_method": {"known_error": "This sort of defect wasn't checked systematically, but donors' levels deeper than 0.1 eV were 0.4 eV from measured ones on average, and anion vacancies' 0.2 eV."}}, "run_times": {"this_property": ["Our DFT code, r²SCAN DFPT permittivity and Born charges with their ground state (12 atoms, 160 k-points, further k-points of its own for the field's response): 12 s on 16 vCPUs (AMD EPYC).", "Our DFT code, RPA@r²SCAN dielectric matrix at one q-point with its ground state (12 atoms, 3 k-points, 1,209 empty bands, 150 eV screening cutoff): 12 s on 16 vCPUs (Intel Xeon).", "Our DFT code, DD-RSH-CAM single point (12 atoms, 192 k-points): 63 s on 16 vCPUs (Intel Xeon).", "Our DFT code, DD-RSH-CAM's screened stand-in single point with band energies (12 atoms, 192 k-points, bands at 2 k-points): 2.0 min on 16 vCPUs (Intel Xeon).", "Our DFT code, r²SCAN single point (12 atoms, 81 k-points): 9 s on 4 vCPUs (AMD EPYC).", "Our DFT code, HSE06 single point with band energies (12 atoms, 192 k-points, bands at 2 k-points): 51 s on 16 vCPUs (AMD EPYC).", "Our DFT code, r²SCAN single point with band energies (12 atoms, 192 k-points, bands at 4 k-points): 8 s on 4 vCPUs (AMD EPYC).", "Our DFT code, r²SCAN DFPT Γ-point phonons, permittivity and Born charges with their ground state (12 atoms, 160 k-points, further k-points of its own for the field's response): 24 s on 16 vCPUs (AMD EPYC).", "pydefect, finite-size charge corrections, 22 runs: 2 to 4 s each on 4 vCPUs, summing to 69 s.", "Its runs, timed or not, include those on the perfect crystal, and the semilocal search for the defect's structures."]}}